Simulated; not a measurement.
{"formula": "SrCo2Ge2", "space_group": "I4/mmm", "property": "dilute substitutional solute", "of": {"solute": "V"}, "method": {"name": "r²SCAN supercell, relaxed in a fixed cell and corrected for its strain", "program": "dft", "known_error": "In pure non-magnetic metals, plain r²SCAN missed 22 measured heats of solution by 0.13 eV on average and up to 0.5, 32 changes of volume by 0.6 Å³ and up to 3.8, with transition metals' the worst, and 18 bindings with a vacancy by 0.07 eV and up to 0.2, and all three heats at saturation were 0.3 to 0.7 eV too high; no compound was checked; no magnet was checked in this functional."}, "notes": ["One atom of V took the place of one of Co or Sr or Ge in an antiferromagnetic supercell of 60 atoms that repeats every 10.7 Å, and the atoms were relaxed in the fixed cell. Each of three unlike sites was calculated.", "The remaining notes are on the crystal's structure and ground state.", "r²SCAN can give a metal moments that are too large, or that the real one lacks, and can choose the wrong order."], "caution": "The crystal's structure or ground state is in some doubt; see the notes after the results.", "values": {"replaces": "Co", "heat_of_solution_from_its_element_eV": 0.2, "chemical_potential_of_the_replaced_atom_for_that_heat_from_its_element_eV": -0.05, "heat_of_solution_at_saturation_eV": 1.01, "change_of_volume_Å3_per_solute_atom": 5.6, "solute_moment_μB": 1.8}, "structure": {"cell": {"a": 4.095, "c": 10.686}, "sites": [["Sr", "2a", 0, 0, 0], ["Co", "4d", 0, 0.5, 0.25], ["Ge", "4e", 0, 0, 0.3599]], "relaxed_in": "r²SCAN", "starting_structure": "a calculated one from the Materials Project"}, "ground_state": {"method": "r²SCAN", "program": "dft", "energy_above_hull_meV_per_atom": 0, "magnetic_order": "antiferromagnetic"}, "notes_on_the_results": {"notes": ["Its heat of solution on Co is 0.20 eV, counted from bcc V (space group Im-3m). That is for the growth of the host that favours the solute most, with a chemical potential, counted from the element at 0 K, of −0.05 eV for Co, in equilibrium with solid SrGe₂ from the Materials Project. The heat would be 1.53 eV on Sr and 1.90 eV on Ge, in the growth that favours each. So those differences needn't be site preferences. The V prefers the site of Co to that of Sr by 1.33 eV where the host is grown poorest in Co, the site of Co to that of Sr by 1.28 eV where it is poorest in Sr, and the site of Co to that of Sr by 1.60 eV where it is poorest in Ge. At saturation the heat on Co is 1.01 eV, with chemical potentials, counted from the elements at 0 K, of −0.76 eV for V and 0.00 eV for Co, in equilibrium with solid VCoGe from Alexandria and solid SrGe from the Materials Project. That heat depends on how stable solid VCoGe really is, for which only a predicted structure was used. The higher the heat at saturation, the less dissolves.", "With the V on Co, relaxing moves the nearest atoms: 4 Ge by 0.10 Å outwards. The V stays on the site, and as nearest neighbours has 4 Ge at 2.46 Å and 4 Co at 2.87 Å. By the cell's stress and the host's bulk modulus, each atom of V would swell the crystal by 5.6 Å³, or 31% of a mean atom's volume. The V has a moment of 1.83 μB. A real solute's may fluctuate or be screened, which this calculation can't show, and its size and heat depend on it. The cell has a net moment of 3.82 μB, along the solute's.", "On Sr the V would change the volume by −18.3 Å³, has a moment of 2.80 μB, and has 10 Ge at 3.14 to 3.83 Å and 8 Co at 3.27 to 3.29 Å. On Ge it would change the volume by −3.0 Å³, has next to no moment, and has 4 Co at 2.24 Å.", "No site between the atoms was calculated. Each cell was relaxed again after the V had been pushed 0.3 Å off its place, so that no symmetry could hold it. That gained no more than 0.02 eV. A lower form may still have been missed. Zero-point motion and the entropy of vibrations are left out.", "The remaining notes are on the crystal's structure and ground state.", "In its magnetic order, a distortion strains the crystal by up to 0.3%, which is averaged out in the structure that is given."]}, "run_times": {"this_property": ["Choice of a supercell: 3 s on 16 vCPUs (AMD EPYC).", "r²SCAN single point, 12 runs (spin-polarised): from 34 s (10 atoms, 864 k-points) to 8.9 min (60 atoms, 144 k-points) on 16 vCPUs (AMD EPYC), summing to 32 min.", "r²SCAN relaxation in a fixed cell, 9 runs (60 atoms, 16 k-points, spin-polarised): from 86 s (4 steps) to 6.0 min (5 steps) on 16 vCPUs (AMD EPYC), summing to 25 min.", "Together these used 15 vCPU-hours.", "Its runs, timed or not, include those on the perfect crystal, but not any shared ones behind its elements' energies and its competing phases."]}}